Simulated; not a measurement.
{"formula": "ZrTiInN", "space_group": "P-3m1", "property": "orbital make-up of the electronic states", "method": {"name": "r²SCAN, with Löwdin's projections of the states", "program": "our DFT code", "known_error": "In our tests on 61 crystals, our DFT code and VASP agreed within 0.05 eV on a centre and 1 point on a share nine times in ten, but another choice of orbitals often changes a share by 10 to 60% of itself, and typically moves a centre by 0.1 eV, or by 0.3 for an early metal's d and 0.7 for a metal's p."}, "notes": ["Our DFT code projects the states on free atoms' orbitals, made orthogonal by Löwdin's method, and our own script averages over energy, so counts and shares are approximate.", "A shell's centre is the mean energy of the middle 80% of its filled states, over all its element's atoms, and its marks are the means around their 10% and 90% points. Its count includes its share of the bonds, so a formally empty shell has one too.", "What a shell has below the lowest energy that is counted, as in the 2s bands of N, O and F, is left out, so its count can be short.", "Energies are from the Fermi level, and states are counted down to −12 eV, or −17 for In 5s. A shell may have gaps between its marks, so its centre is a mean and needn't be a level. Weight in a distant band can pull a mark far out, and the centre too.", "Densities of states are of both spins, and are converged to about 5%, except beside narrow peaks and in dips. Those at the Fermi level are averaged over about 0.1 eV, so beside a steep edge they take in its tail.", "The rest of the states lies in shells that aren't named, such as most elements' outer s, or in no orbital, as between the atoms. Most metals' empty p shells aren't projected on, so their neighbours' counts and shares take in part of that weight.", "These states are calculated without spin–orbit coupling, which would split In 5p."], "structure": {"cell": {"a": 3.194, "c": 14.449}, "sites": [["Zr", "2d", "1/3", "2/3", 0.0893], ["Ti", "2d", "1/3", "2/3", 0.4277], ["In", "2d", "1/3", "2/3", 0.736], ["N", "1a", 0, 0, 0], ["N", "1b", 0, 0, 0.5]], "relaxed_in": "r²SCAN", "starting_structure": "a calculated one, made by putting other elements into a structure from the Materials Project or the Crystallography Open Database and relaxing it with the learned potential PET-OMat"}, "values": {"filled_shells": {"Zr 4d": {"electrons_per_atom": 2.8, "centre_eV": -2.73, "lower_mark_eV": -6.0, "upper_mark_eV": -0.4}, "Ti 3d": {"electrons_per_atom": 2.7, "centre_eV": -2.4, "lower_mark_eV": -5.8, "upper_mark_eV": -0.4}, "In 5s": {"electrons_per_atom": 1.1, "centre_eV": -5.73, "lower_mark_eV": -8.7, "upper_mark_eV": -2.4}, "In 5p": {"electrons_per_atom": 2.2, "centre_eV": -2.93, "lower_mark_eV": -7.0, "upper_mark_eV": -1.1}, "N 2p": {"electrons_per_atom": 4.1, "centre_eV": -5.47, "lower_mark_eV": -6.4, "upper_mark_eV": -4.5}}, "states_at_the_fermi_level_per_eV_per_atom": 0.43, "mean_states_per_eV_per_atom_in_ranges_from_the_fermi_level": {"−1.5 to 0 eV": 0.47, "−0.3 to 0 eV": 0.46, "0 to 0.3 eV": 0.39, "0 to 1.5 eV": 0.62}, "shares_at_the_fermi_level_percent": {"Ti 3d": 60, "Zr 4d": 26, "In 5p": 7, "N 2p": 2, "In 5s": 1, "the rest": 4}, "states_at_the_fermi_level_per_eV_per_atom_of_its_element": {"Zr 4d": 0.45, "Ti 3d": 1.03, "In 5s": 0.013, "In 5p": 0.12, "N 2p": 0.035}}, "ground_state": {"method": "r²SCAN", "program": "our DFT code", "energy_above_hull_meV_per_atom": 27, "magnetic_order": "none"}, "notes_on_the_results": {"notes": ["Within 1.5 eV of the Fermi level the density of states, per eV and atom and averaged over about 0.1 eV, is highest (0.94) at the lower end of that range. Within 1.5 eV of the Fermi level it is lowest (0.27) at −0.45 eV."]}, "run_times": {"this_property": ["Our DFT code, r²SCAN single point with density of states (8 atoms, 507 k-points, 2,880-point k-mesh for the density of states): 11 s on 16 vCPUs (AMD EPYC)."]}}